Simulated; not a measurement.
{"material": "Mo₀.₅W₀.₅Se₂ on MoSe₂", "family": "stacked monolayers of transition-metal dichalcogenides", "design": {"first": "MoSe2", "second": "Mo0.5W0.5Se2"}, "what": "The band offsets of one monolayer on another. The barrier for an electron is the second sheet's conduction edge less the first's, and for a hole the first's valence edge less the second's. Where a sheet's two faces are of different elements, the one named last faces the other sheet. A polar sheet's free structure may be given either way up. No sheet's stability was tested. Structures are Cartesian, in Å.", "method": "Each free sheet is relaxed in r²SCAN+rVV10 within its structure type, after a rough relaxation in PBEsol. Its band edges against the vacuum are HSE06's, with r²SCAN's shift by spin–orbit coupling. A slightly strained common cell, relaxed in r²SCAN+rVV10, adds the dipole that joining makes. It stands for a twisted or incommensurate stack, on which the spacing and binding depend. The sheets' mixing of states and screening of each other are left out, as are excitons, and an alloy is one ordered cell. All is in VASP, without spin polarisation.", "check_against_measurements": {"summary": "Five measured barriers for electrons, all between dichalcogenides of Mo, W or Pt, were missed by 0.07 eV on average, and the difference between two that share a sheet by 0.13 eV, against 0.29 for predicting no change. Three are differences of excitons' energies that neglect their binding, so are probably too small (Baranowski 2017, Catanzaro 2023, Zhao 2024), one is converted from a valence offset (Li 2021, with Goryca 2019's gaps), and the only one from tunnelling spectra was missed by 0.26 eV (Zhang 2025). No polar sheet, no sheet of Zr, Hf or Pd, and no gap or binding energy was checked.", "properties": {"barrier for electrons": {"bar": "missed, with only five measured junctions and four independent changes, where it asks for six of each (their error in a change was 0.13 eV, against 0.29 for predicting none)", "least_change_taken_as_resolved": "0.3 eV"}}, "failed": {"barrier for holes": "an error in a change of 1.12 eV, against a bar of 0.35 and 1.07 for predicting no change, mostly through three doubtful measurements among nine"}}, "caution": "Some of these results are doubtful; see the notes after them.", "first": {"name": "MoSe2", "formula": "MoSe2", "structure_type": "trigonal prisms, like MoS₂", "edges_against_the_facing_vacuum_eV": {"r2SCAN": {"valence": -5.551, "conduction": -3.987}, "HSE06": {"valence": -5.744, "conduction": -3.84}, "HSE06_with_spin_orbit_shift": {"valence": -5.643, "conduction": -3.849}}, "edges_in_this_cell's_zone": ["K", "K"], "gap_eV": 1.795, "least_direct_gap_eV": 1.795, "vacuum_rise_from_far_to_facing_side_eV": 0.0, "before_relaxing": {"symbols": ["Se", "Mo", "Se"], "cell": [[3.3536, 0.0, 0.0], [-1.6768, 2.904303, 0.0], [0.0, 0.0, 17.349461]], "positions": [[-0.0, 1.936202, 7.0], [0.0, 0.0, 8.674731], [-0.0, 1.936202, 10.349461]]}, "relaxed": {"symbols": ["Se", "Mo", "Se"], "cell": [[3.307754, 0.0, 0.0], [-1.653877, 2.864599, 0.0], [0.0, 0.0, 17.318361]], "positions": [[-0.0, 1.909733, 7.0], [-0.0, 0.0, 8.65918], [-0.0, 1.909733, 10.318361]]}}, "second": {"name": "Mo0.5W0.5Se2", "formula": "MoWSe4", "structure_type": "trigonal prisms, with the metals ordered in a 2×2 cell", "edges_against_the_facing_vacuum_eV": {"r2SCAN": {"valence": -5.431, "conduction": -3.841}, "HSE06": {"valence": -5.625, "conduction": -3.689}, "HSE06_with_spin_orbit_shift": {"valence": -5.459, "conduction": -3.7}}, "edges_in_this_cell's_zone": ["K", "K"], "gap_eV": 1.759, "least_direct_gap_eV": 1.759, "vacuum_rise_from_far_to_facing_side_eV": -0.0, "before_relaxing": {"symbols": ["Se", "Mo", "Se", "Se", "Mo", "Se", "Se", "W", "Se", "Se", "W", "Se"], "cell": [[6.7072, 0.0, 0.0], [-3.3536, 5.808606, 0.0], [0.0, 0.0, 17.349461]], "positions": [[-0.0, 1.936202, 7.0], [0.0, 0.0, 8.674731], [-0.0, 1.936202, 10.349461], [-1.6768, 4.840505, 7.0], [-1.6768, 2.904303, 8.674731], [-1.6768, 4.840505, 10.349461], [3.3536, 1.936202, 7.0], [3.3536, 0.0, 8.674731], [3.3536, 1.936202, 10.349461], [1.6768, 4.840505, 7.0], [1.6768, 2.904303, 8.674731], [1.6768, 4.840505, 10.349461]]}, "relaxed": {"symbols": ["Se", "Mo", "Se", "Se", "Mo", "Se", "Se", "W", "Se", "Se", "W", "Se"], "cell": [[6.614551, 0.000337, 0.0], [-3.306984, 5.727864, 0.0], [0.0, 0.0, 17.327171]], "positions": [[0.001063, 1.909902, 7.0], [0.004813, 0.002779, 8.663585], [0.001063, 1.909902, 10.327171], [-1.652429, 4.773834, 7.0], [-1.648679, 2.866711, 8.663585], [-1.652429, 4.773834, 10.327171], [3.306635, 1.909087, 7.002465], [-0.004978, 5.72499, 8.663585], [3.306635, 1.909087, 10.324706], [1.653143, 4.773019, 7.002465], [1.648514, 2.861058, 8.663585], [1.653143, 4.773019, 10.324706]]}}, "alignment": "type II, with electrons in MoSe₂ and holes in Mo₀.₅W₀.₅Se₂, 1.60 eV apart", "barriers_from_first_into_second_eV": {"electron": 0.157, "hole": -0.192}, "stack": {"principal_strains": [[-0.0195, -0.0195], [0.0207, 0.0207]], "spacing_A": 3.547, "rigid_binding_meV_per_A2": 17.31, "rise_of_second_sheet_by_the_dipole_eV": 0.008, "before_relaxing": {"symbols": ["Se", "Mo", "Se", "Se", "Mo", "Se", "Se", "Mo", "Se", "Se", "Mo", "Se", "Se", "Mo", "Se", "Se", "Mo", "Se", "Se", "Mo", "Se", "Se", "Mo", "Se", "Se", "Mo", "Se", "Se", "Mo", "Se", "Se", "Mo", "Se", "Se", "Mo", "Se", "Se", "Mo", "Se", "Se", "Mo", "Se", "Se", "Mo", "Se", "Se", "W", "Se", "Se", "W", "Se", "Se", "Mo", "Se", "Se", "Mo", "Se", "Se", "W", "Se", "Se", "W", "Se", "Se", "Mo", "Se", "Se", "Mo", "Se", "Se", "W", "Se", "Se", "W", "Se"], "cell": [[11.693534, 0.0, 0.0], [5.847262, 10.127184, 0.0], [0.0, 0.0, 23.921532]], "positions": [[10.344674, 8.049812, 7.0], [8.995483, 9.34817, 8.65918], [10.344674, 8.049812, 10.318361], [13.492895, 7.270798, 7.0], [12.143705, 8.569155, 8.65918], [13.492895, 7.270798, 10.318361], [4.947582, 6.491784, 7.0], [15.291926, 7.790141, 8.65918], [4.947582, 6.491784, 10.318361], [8.095803, 5.71277, 7.0], [6.746612, 7.011127, 8.65918], [8.095803, 5.71277, 10.318361], [11.244024, 4.933756, 7.0], [9.894834, 6.232113, 8.65918], [11.244024, 4.933756, 10.318361], [2.698711, 4.154742, 7.0], [13.043055, 5.453099, 8.65918], [2.698711, 4.154742, 10.318361], [5.846932, 3.375728, 7.0], [4.497742, 4.674085, 8.65918], [5.846932, 3.375728, 10.318361], [8.995154, 2.596714, 7.0], [7.645963, 3.895071, 8.65918], [8.995154, 2.596714, 10.318361], [12.143375, 1.817699, 7.0], [10.794184, 3.116057, 8.65918], [12.143375, 1.817699, 10.318361], [3.598062, 1.038685, 7.0], [2.248871, 2.337042, 8.65918], [3.598062, 1.038685, 10.318361], [6.746283, 0.259671, 7.0], [5.397092, 1.558028, 8.65918], [6.746283, 0.259671, 10.318361], [15.741766, 9.607841, 7.0], [8.545313, 0.779014, 8.65918], [15.741766, 9.607841, 10.318361], [7.196453, 8.828827, 7.0], [0.0, 0.0, 8.65918], [7.196453, 8.828827, 10.318361], [12.977674, 5.232606, 16.921532], [12.001028, 6.916543, 15.257947], [12.977674, 5.232606, 13.594361], [4.207441, 3.544742, 16.921532], [3.230795, 5.228679, 15.257947], [4.207441, 3.544742, 13.594361], [10.055212, 3.546481, 16.919067], [3.236571, 1.863242, 15.257947], [10.055212, 3.546481, 13.596826], [1.284979, 1.858617, 16.919067], [12.006805, 3.551106, 15.257947], [1.284979, 1.858617, 13.596826], [7.130742, 1.856878, 16.921532], [6.154096, 3.540815, 15.257947], [7.130742, 1.856878, 13.594361], [15.901305, 10.296198, 16.921532], [9.077397, 1.852951, 15.257947], [15.901305, 10.296198, 13.594361], [4.20828, 0.170753, 16.919067], [14.930436, 8.614698, 15.257947], [4.20828, 0.170753, 13.596826], [12.978843, 8.610072, 16.919067], [6.159873, 0.175379, 15.257947], [12.978843, 8.610072, 13.596826], [7.131072, 8.608334, 16.921532], [6.154426, 10.292271, 15.257947], [7.131072, 8.608334, 13.594361], [10.054373, 6.92047, 16.921532], [9.077727, 8.604407, 15.257947], [10.054373, 6.92047, 13.594361], [4.20861, 6.922209, 16.919067], [9.083504, 5.23897, 15.257947], [4.20861, 6.922209, 13.596826], [7.131911, 5.234345, 16.919067], [6.160202, 6.926834, 15.257947], [7.131911, 5.234345, 13.596826]]}, "relaxed": {"symbols": ["Se", "Mo", "Se", "Se", "Mo", "Se", "Se", "Mo", "Se", "Se", "Mo", "Se", "Se", "Mo", "Se", "Se", "Mo", "Se", "Se", "Mo", "Se", "Se", "Mo", "Se", "Se", "Mo", "Se", "Se", "Mo", "Se", "Se", "Mo", "Se", "Se", "Mo", "Se", "Se", "Mo", "Se", "Se", "Mo", "Se", "Se", "Mo", "Se", "Se", "W", "Se", "Se", "W", "Se", "Se", "Mo", "Se", "Se", "Mo", "Se", "Se", "W", "Se", "Se", "W", "Se", "Se", "Mo", "Se", "Se", "Mo", "Se", "Se", "W", "Se", "Se", "W", "Se"], "cell": [[11.693534, 0.0, 0.0], [5.847262, 10.127184, 0.0], [0.0, 0.0, 24.194489]], "positions": [[10.344893, 8.049661, 7.001035], [8.996346, 9.349415, 8.68137], [10.345957, 8.052698, 10.36581], [13.492478, 7.270848, 7.001203], [12.144187, 8.569334, 8.683531], [13.493475, 7.268251, 10.367641], [4.947915, 6.491468, 7.000635], [15.291743, 7.788513, 8.681757], [4.950571, 6.490011, 10.362679], [8.095913, 5.71272, 7.000972], [6.747618, 7.010809, 8.681251], [8.0998, 5.714997, 10.365073], [11.244136, 4.934196, 7.001319], [9.895792, 6.232882, 8.683041], [11.243676, 4.934793, 10.368914], [2.698724, 4.154858, 7.001231], [13.042886, 5.452883, 8.683579], [2.696992, 4.155029, 10.367965], [5.846833, 3.375792, 7.001305], [4.497914, 4.673196, 8.683517], [5.847989, 3.376134, 10.368985], [8.994622, 2.596629, 7.001064], [7.646205, 3.895165, 8.684025], [8.994547, 2.595376, 10.367278], [12.143135, 1.817828, 7.000454], [10.792891, 3.116851, 8.68279], [12.139264, 1.81805, 10.362717], [3.598133, 1.039184, 7.000846], [2.247831, 2.337819, 8.682744], [3.595535, 1.041773, 10.364757], [6.746039, 0.259803, 7.001303], [5.397173, 1.558485, 8.684268], [6.745675, 0.258381, 10.368296], [15.741595, 9.607757, 7.000372], [8.544493, 0.778639, 8.683355], [15.74055, 9.603684, 10.361642], [7.19653, 8.82894, 7.0], [-0.001005, 0.000162, 8.680749], [7.196797, 8.830434, 10.357651], [12.976707, 5.230914, 17.193547], [12.00047, 6.915313, 15.551644], [12.976908, 5.231447, 13.907112], [4.206505, 3.543094, 17.193687], [3.229483, 5.227385, 15.552118], [4.206918, 3.542687, 13.907776], [10.056383, 3.548388, 17.190527], [3.238366, 1.864005, 15.552825], [10.057008, 3.548731, 13.911422], [1.286246, 1.859646, 17.190978], [12.00801, 3.552593, 15.551392], [1.290697, 1.860389, 13.91585], [7.130096, 1.854801, 17.193701], [6.15303, 3.539244, 15.552941], [7.129769, 1.85579, 13.907621], [10.053285, 0.167358, 17.194136], [9.07667, 1.853093, 15.553112], [10.053257, 0.171761, 13.913978], [4.209551, 0.172348, 17.190703], [14.930424, 8.616349, 15.552467], [4.211571, 0.169941, 13.913988], [12.98002, 8.611741, 17.190509], [6.161208, 0.176903, 15.552787], [12.978585, 8.613754, 13.911395], [7.130267, 8.606716, 17.194489], [0.306851, 0.164564, 15.553904], [7.129687, 8.605007, 13.91722], [10.053666, 6.918367, 17.193814], [9.077877, 8.602235, 15.553326], [10.052526, 6.914832, 13.909569], [4.209854, 6.923357, 17.190987], [9.083962, 5.239864, 15.552349], [4.20594, 6.925418, 13.915806], [7.133156, 5.236293, 17.190722], [6.159949, 6.927095, 15.553473], [7.12941, 5.233637, 13.913823]]}}, "notes_on_the_results": {"warnings": ["One barrier is too near zero for this method to settle the type of alignment."]}, "run_times": ["r²SCAN+rVV10 relaxation of a free sheet in VASP, on 10×10 k-points (3 atoms): 293 s on 16 vCPUs (Intel Xeon).", "r²SCAN and HSE06 bands of a free sheet in VASP, on 18×18 k-points (3 atoms): 258 s on 16 vCPUs (Intel Xeon).", "r²SCAN bands of a free sheet with spin–orbit coupling in VASP, on 36×36 k-points (3 atoms): 449 s on 16 vCPUs (Intel Xeon).", "r²SCAN+rVV10 relaxation of a free sheet in VASP, on 5×5 k-points (12 atoms): 2,702 s on 16 vCPUs (Intel Xeon).", "r²SCAN and HSE06 bands of a free sheet in VASP, on 6×6 k-points (12 atoms): 463 s on 60 vCPUs (Intel Xeon).", "r²SCAN bands of a free sheet with spin–orbit coupling in VASP, on 6×6 k-points (12 atoms): 241 s on 60 vCPUs (Intel Xeon).", "r²SCAN+rVV10 search for the stack's spacing in VASP, on 2×2 k-points (75 atoms): 1,003 s on 60 vCPUs (Intel Xeon).", "r²SCAN+rVV10 relaxation of the stack in VASP, on 2×2 k-points (75 atoms): 838 s on 60 vCPUs (Intel Xeon).", "r²SCAN+rVV10 energy and dipole of the stack in VASP, on 2×2 k-points (75 atoms): 377 s on 60 vCPUs (Intel Xeon).", "r²SCAN+rVV10 energy and dipole of the stack's lower sheet in VASP, on 2×2 k-points (39 atoms): 248 s on 60 vCPUs (Intel Xeon).", "r²SCAN+rVV10 energy and dipole of the stack's upper sheet in VASP, on 2×2 k-points (36 atoms): 241 s on 60 vCPUs (Intel Xeon)."]}